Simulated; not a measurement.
{"property": "core-level binding energies and their shifts (XPS)", "surface": "bare CoSi₂(111), ending in a Si–Co–Si trilayer", "species": "PH3 (phosphine), adsorbed whole. Its P is bonded to 1 Co of the surface.", "structure_from": "r²SCAN+rVV10 in our DFT code relaxed it, after a search with a learned potential. It's the lowest structure found in which the adsorbate stays whole, and its reactions, which may lead lower, weren't searched for. In that functional it lies at -1.75 eV from the clean slab and the free adsorbate.", "series": ["Core levels after adsorption of the hydrides of Si, P, S and Cl on bare CoSi₂(111), ending in a Si–Co–Si trilayer, changing the element", "Core levels after adsorption of the hydrides of group 15 on bare CoSi₂(111), ending in a Si–Co–Si trilayer, changing the element", "Core levels after adsorption of the compounds MH3 on bare CoSi₂(111), ending in a Si–Co–Si trilayer, changing the central atom M", "Core levels after adsorption of PH3 on bare silicides and aluminides, changing the compound"], "slab": "The slab was cut from the bulk crystal, with 3 Si–Co–Si trilayers. The lowest is held at the bulk's places. Here its cell has 54 Si, 27 Co, P and 3 H in all, on 1.10 nm², which makes 0.91 of the added species per nm².", "definition": "A binding energy is the energy that takes one electron out of that atom's core shell, with the other electrons relaxed and the nuclei held, as in the main line of an X-ray photoelectron spectrum (XPS). It counts from the Fermi level. For a shift from a gas, the clean face's work function is added. A shift is this line less the other, so that a positive one is a higher binding energy. Its initial-state part is the change in the depth of the shell's Kohn–Sham level without a hole, and its final-state part is the rest, which is negative where the hole is better screened. Satellites, multiplets and vibrations are left out.", "method": "Plane-wave PAW DFT in VASP 6.6.1, in r²SCAN, RPBE and PBEsol, all on that one structure, with a cutoff of 450 eV, real-space projectors, Gaussian smearing of 0.15 eV, a shifted 3×3 mesh, and the Coulomb kernel cut off across the vacuum. The PAW files are Si_GW, Co, P_GW and H. Each energy is the difference of two self-consistent total energies, with and without the hole (ΔSCF). The hole is spherical and has no spin, and the rest of the core is frozen. The runs have no spin. The electron goes to the Fermi level. Our own classical correction, for a charge and its mirror image with the calculated dipole, takes out the repulsion of the hole's periodic images. Charges are Bader's, from critic2, and count the hole's own. They're only a rough guide to a shift, since a hole makes its atom's basin swell, and the border between two atoms of one element moves easily. So a species' gain of Bader electrons overstates what the hole draws from the slab, most of all where its atom is bonded to the surface. A bond here is a distance within about 0.4 Å of the sum of two covalent radii.", "scale": "The calculation gives only differences, so each functional is made to match one measured line of each element, which no shift depends on: P 2p3/2 at 137.04 eV in PH3 gas (our estimate from the 136.87 eV of Perry et al., 1974, on a later calibration); Co 2p3/2 at 778.06 eV from the Fermi level in CoTe₂ (as given by Shelke et al., 2025); Si 2p3/2 at 107.1 eV in SiH4 gas (our estimate from the 107.3 eV that Ozaki et al., 2016 give for Si 2p, which we take for the doublet's centre).", "known_errors": "Our lab check was on faces of metals, clean and with atoms or small molecules. r²SCAN missed 19 measured shifts of the substrate's own top atoms by 0.07 eV on average, or 20% of their mean size (RPBE by 0.06 eV and PBEsol by 0.06 eV), and by 0.1 at most, and had the right sign in 15 of the 15 of 0.2 eV or more. It missed 34 binding energies by 0.20 eV on average, or 0.05% (RPBE by 0.26 eV and PBEsol by 0.27 eV), and by 0.7 at most. In a change of those from one species or surface to another it missed by 0.29 eV, or 23% of the changes' mean size. That met our own marks. It had no case like this one, with such a species on this sort of substrate, so these values' errors may be larger. The scale of Co is set in a metallic crystal, and carries over to other materials less well. On such scales r²SCAN's binding energies of gases were off from measurements by -0.1 to +0.1 eV for Sn, -1.2 to -0.3 eV for Ti, -1.1 to -0.3 eV for Cr, +0.3 to +0.4 eV for Fe and +0.2 to +0.9 eV for Co (at most 0.3%), and no other element was tested. A distance between such a line and another element's has that error too, and shifts between like compounds should be surer. On the molecules by which we chose the PAW files, r²SCAN's shifts differed on average from those of all-electron PySCF, whose whole core relaxes, by 0.25 eV for P (7%; 6 molecules; 0.10 eV in the final-state part alone), 0.04 eV for Co (5%; 2 molecules; 0.17 eV in the final-state part alone) and 0.18 eV for Si (7%; 6 molecules; 0.11 eV in the final-state part alone). In tests on Al, Cu or Ru, a line moved by 0.02 eV on average and 0.07 at most with the holes twice as far apart, at the same coverage (6 holes, in PBEsol); by 0.01 eV on average and 0.02 at most with a finer k-mesh (6 holes, in PBEsol); by 0.04 eV on average and 0.14 at most with a cutoff of 600 eV and exact projectors (6 holes, in r²SCAN). At the top of a tall species the holes' distance moved one by 0.11 eV. No thicker slab of a metal was tested. No shift of a surface species from a free molecule was checked against measurements, and such a one also has the error of the face's vacuum level. The lines are for this coverage, and include the field of the species in the other cells. In three PBEsol tests outside metals, a quarter of the coverage moved a line by 0.14 to 0.37 eV, or 14 to 27% of the species' change to the vacuum level. A line also depends on its structure: bonds 0.02 Å shorter moved one molecule's Hf 4f by 0.22 eV.", "substrate": {"about": "Its own lines are of a hole in a supercell of 81 atoms of the bulk crystal, at the slab's calculated lattice. The scales' crystals have lattices of their own, so even a pure metal's line can differ a little from the one that sets its scale.", "binding_energy_eV": {"Co 2p3/2": {"r²SCAN": 778.54, "RPBE": 778.61, "PBEsol": 778.59}, "Si 2p3/2": {"r²SCAN": 99.39, "RPBE": 99.5, "PBEsol": 99.58}}, "clean_face's_work_function_eV": {"r²SCAN": 5.29, "RPBE": 5.06, "PBEsol": 5.2}, "work_function_with_the_species_in_r²SCAN_eV": 4.73}, "lines": [{"line": "P 2p3/2", "atom": "P1", "which_is": "P in PH3, bonded to 3 H, and to Co of the surface", "atoms_like_it_with_itself": 1, "bond_lengths_ang": {"H": [1.42, 1.42, 1.42], "surface Co": [2.15]}, "height_over_the_clean_face's_outermost_heavy_atom_ang": 1.8, "binding_energy_eV": {"r²SCAN": 130.74, "RPBE": 130.75, "PBEsol": 130.72}, "shifts": [{"from": "free PH3's P bonded to 3 H", "eV": {"r²SCAN": -1.01, "RPBE": -1.23, "PBEsol": -1.12}, "initial-state_part_in_r²SCAN_eV": 2.29, "final-state_part_in_r²SCAN_eV": -3.3}], "in_r²SCAN": {"bader_charge_without_and_with_the_hole_e": [1.55, 0.18], "species'_gain_of_bader_electrons_with_the_hole": 0.78, "correction_for_the_hole's_images_already_included_eV": -0.02}}, {"line": "Co 2p3/2", "atom": "Co2", "which_is": "surface Co bonded to 7 Si, and to P of the species", "atoms_like_it_with_itself": 1, "bond_lengths_ang": {"Si": "2.29 to 2.50", "species P": [2.15]}, "height_over_the_clean_face's_outermost_heavy_atom_ang": -0.4, "binding_energy_eV": {"r²SCAN": 778.6, "RPBE": 778.65, "PBEsol": 778.64}, "shifts": [{"from": "the substrate's own line", "eV": {"r²SCAN": 0.06, "RPBE": 0.05, "PBEsol": 0.05}, "initial-state_part_in_r²SCAN_eV": 0.19, "final-state_part_in_r²SCAN_eV": -0.13}], "in_r²SCAN": {"bader_charge_without_and_with_the_hole_e": [-0.83, -0.59], "correction_for_the_hole's_images_already_included_eV": 0.0}}], "agreement_of_the_functionals": {"shifts_whose_sign_they_agree_on": 1, "shifts_whose_sign_they_disagree_on": 0, "other_shifts_within_0.1_eV_of_zero_in_one_or_more": 1, "their_mean_span": "0.12 eV, or 23% of the shifts' mean size"}, "clean_face's_top_atoms'_binding_energies_in_r²SCAN_eV": ["Co bonded to 7 Si, 0.7 Å deep: 778.24"], "structure": {"about": "In Å, with z along the outward normal. The atoms with lines are numbered, and the rest of the species and the slab's nearest atoms follow.", "cell_ang": [[11.259, 0.0, 0.0], [-5.629, 9.75, 0.0], [0.0, 0.0, 21.0]], "atoms": ["P1 0.00 0.00 0.00", "Co2 0.00 0.00 -2.15", "H 0.00 -1.24 0.68", "H 1.08 0.62 0.68", "H -1.08 0.62 0.68", "Si 0.00 2.27 -1.80", "Si 1.96 -1.13 -1.80", "Si -1.96 -1.13 -1.80", "Si -1.85 1.07 -3.19", "Si 1.86 1.07 -3.20", "Si 0.00 -2.15 -3.20", "Si 0.00 0.00 -4.65"]}, "run_times": ["the ground state of a slab in VASP, in PBEsol and then RPBE and then r²SCAN (85 atoms): 1,609 s on 16 vCPUs (AMD EPYC).", "a core hole of a slab in VASP, in PBEsol and then RPBE and then r²SCAN, 2 runs (85 atoms): 826 to 1,085 s each on 16 vCPUs (AMD EPYC, Intel Xeon)."]}